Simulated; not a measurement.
{"formula": "Ni3Pt", "space_group": "I4/mmm", "property": "core-level shift in X-ray photoemission", "of": {"line": "Pt 4f", "reference": "platinum, in space group 225"}, "method": {"name": "r²SCAN without spin–orbit coupling, with a core electron lifted to the Fermi level on one atom in a supercell of 64 atoms, and the valence electrons relaxed (ΔSCF). Our own script subtracts the reference crystal's result", "program": "VASP 6.6.1", "known_error": "Our only tests on magnets were ten lines of Fe, Co, Ni, NiO, Co₃Sn₂S₂, CuBi₂O₄ and VN (to which r²SCAN gives moments), of which divalent Cu's lay 1.5 eV below the measured one, and the others from 0.7 below to 0.4 above, while in ionic oxides without moments most lines were about 1 eV too high."}, "notes": ["A positive shift is a higher binding energy than the reference's. The initial-state part is from the level's depth in the ground state, and the screening part is positive where the hole is screened less well than in the reference. Satellites, vibrations and surfaces are left out.", "The level's depth is from the crystal's own cell, and the screening part from two runs of the supercell with the same settings, with the hole and without. There the hole's atom is a species of its own, and the others may have softer PAW files.", "The reference was calculated at its measured structure.", "The remaining notes are on the crystal's structure and ground state.", "r²SCAN can give a metal moments that are too large, or that the real one lacks, and can choose the wrong order."], "structure": {"cell": {"a": 3.629, "c": 7.211}, "sites": [["Ni", "2a", 0, 0, 0], ["Ni", "4d", 0, 0.5, 0.25], ["Pt", "2b", 0, 0, 0.5]], "relaxed_in": "r²SCAN", "starting_structure": "a calculated one from the Materials Project"}, "values": {"binding_energy_from_the_fermi_level_eV": 71.74, "binding_energy_shift_eV": 0.67, "initial_state_part_eV": 0.29, "screening_part_eV": 0.38, "counted_from": "the Fermi level", "reference_counted_from": "the Fermi level"}, "ground_state": {"method": "r²SCAN", "program": "our DFT code", "energy_above_hull_meV_per_atom": 0, "magnetic_order": "ferromagnetic"}, "notes_on_the_results": {"notes": ["The spins were started in the crystal's ferromagnetic order. The reference, platinum, is calculated with no moments allowed, so any shift includes what the moments themselves do. The calculated moment on Pt, if it is real, would split the line into a multiplet. That is left out, since the level is averaged over both spins, so a spectrum's tallest peak may lie elsewhere. The hole changes its atom's valence moment from 0.4 to 0.1 μB. A real line then has satellites, and this is the energy of its best screened part."]}, "run_times": {"this_property": ["VASP, r²SCAN ground state with its core levels, 2 runs: 17 s (1 atom, 24×24×24 k-mesh) and 6.8 min (4 atoms, 4,500 k-points, spin-polarised) on 16 vCPUs (AMD EPYC).", "VASP, r²SCAN ΔSCF core-level binding energy from a ground state and a core-hole run, 2 runs: 4.8 min (27 atoms, 4×4×4 k-mesh) and 34 min (64 atoms, 3×3×3 k-mesh, spin-polarised) on 16 vCPUs.", "Together these used 12 vCPU-hours.", "Its runs, timed or not, include those on its reference."]}}